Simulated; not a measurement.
{"formula": "Mn(SCN)2", "space_group": "C2/m", "property": "phonon spectrum", "method": {"name": "harmonic phonons by finite displacements in r²SCAN+rVV10", "program": "The DFT code for the forces and phonopy 4.13 for the dynamical matrices, with our own scripts for the force constants, their interpolation and the sums", "known_error": "In our tests of r²SCAN on magnetic insulators, mostly with a U, the highest optical frequency at Γ, without any longitudinal shift, was typically 1% from the measured one and at worst 35% (17 crystals), and the entropy, which lacks the spins' part, up to 22% too low (4). Those tests had phonopy's usual interpolation, and not this one, which hasn't been tested against measurement. It's least sure for the softest sound waves, which it can make too stiff or too soft, and so for the displacements, above all in layers, chains or molecules."}, "notes": ["The force constants are from frozen waves at 6 distinct wavevectors, on a superlattice that is at least 7 Å across.", "The LO–TO splitting is from Born charges and ε∞ found by perturbation theory with PBEsol+U, on the crystal as relaxed in PBEsol+U, with a U of 3.9 eV on Mn, so the longitudinal modes and the highest frequency are less sure than the rest.", "The optical frequencies at Γ are without the shift of the longitudinal modes.", "The sums over the modes are given whether or not the crystal survives to each temperature, and leave out anharmonicity, thermal expansion and the spins' part.", "An instability between the calculated wavevectors could be missed, as could a weak one to a uniform strain.", "The Debye temperature is that of a Debye spectrum with the same mean frequency, and can lie far from the usual one, which rests on the sound waves.", "Wavevectors q are in the reciprocal axes of the conventional cell.", "The remaining notes are on the crystal's structure and ground state.", "Without a U, the gap in r²SCAN+rVV10 of a compound with moments on an open d shell can be several times too narrow.", "r²SCAN+rVV10 can choose the wrong magnetic order, or give one to a crystal that really has none."], "caution": "Some of these results are doubtful; see the notes after them.", "values": {"has_imaginary_modes": false, "highest_frequency_cm-1": 2192, "optical_frequencies_at_gamma_cm-1": [95, 121, 151, 153, 154, 164, 165, 192, 231, 309, 459, 461, 466, 468, 834, 836, 2135, 2142], "highest_longitudinal_frequency_at_gamma_cm-1": 2192, "frequencies_at_zone_boundary_cm-1": {"q = (0, 0, 1/2)": [23, 39, 63, 101, 114, 146, 153, 162, 165, 172, 192, 221, 318, 458, 464, 467, 469, 834, 836, 2132, 2144], "q = (1, 0, 1/2)": [37, 58, 114, 118, 129, 148, 158, 167, 172, 183, 200, 236, 324, 450, 456, 458, 477, 818, 832, 2158, 2177], "q = (1, 0, 0)": [40, 63, 102, 121, 121, 138, 159, 175, 181, 189, 200, 231, 331, 450, 458, 459, 468, 819, 832, 2143, 2190], "q = (1/2, 1/2, 1/2)": [57, 75, 90, 114, 132, 147, 164, 169, 189, 196, 199, 227, 318, 455, 461, 469, 473, 823, 831, 2137, 2137], "q = (1/2, 1/2, 0)": [65, 76, 98, 133, 134, 137, 168, 168, 185, 194, 197, 223, 317, 453, 462, 472, 476, 823, 831, 2136, 2138]}, "dispersion_cm-1": {"(ζ, 0, 0)": {"ζ = 0": [0, 0, 0, 95, 121, 153, 154, 164, 165, 180, 194, 231, 333, 459, 463, 466, 468, 834, 836, 2135, 2189], "ζ = 1/4*": [14, 20, 54, 96, 121, 155, 159, 161, 165, 182, 193, 229, 334, 458, 462, 465, 468, 830, 837, 2136, 2189], "ζ = 1/2*": [33, 33, 97, 99, 121, 147, 158, 168, 176, 184, 193, 227, 334, 455, 461, 462, 468, 824, 836, 2139, 2190], "ζ = 3/4*": [39, 53, 100, 121, 125, 134, 159, 173, 182, 187, 197, 229, 332, 451, 459, 460, 468, 820, 833, 2142, 2190], "ζ = 1": [40, 63, 102, 121, 121, 138, 159, 175, 181, 189, 200, 231, 331, 450, 458, 459, 468, 819, 832, 2143, 2190]}, "(0, ζ, 0)": {"ζ = 0": [0, 0, 0, 121, 151, 153, 154, 160, 165, 179, 192, 231, 309, 461, 462, 466, 468, 834, 836, 2135, 2142], "ζ = 1/4*": [43, 50, 74, 134, 137, 147, 158, 161, 175, 189, 190, 226, 312, 459, 460, 470, 471, 831, 834, 2133, 2137], "ζ = 1/2*": [63, 83, 95, 126, 143, 151, 161, 172, 181, 188, 193, 224, 319, 456, 459, 473, 474, 822, 832, 2133, 2140], "ζ = 3/4*": [60, 83, 113, 128, 129, 150, 162, 170, 178, 187, 194, 226, 327, 455, 456, 467, 469, 818, 831, 2139, 2168], "ζ = 1": [40, 63, 102, 121, 121, 138, 159, 175, 181, 189, 200, 231, 331, 450, 458, 459, 468, 819, 832, 2143, 2190]}, "(0, 0, ζ)": {"ζ = 0": [0, 0, 0, 95, 121, 153, 154, 164, 165, 170, 193, 231, 314, 459, 465, 466, 468, 834, 836, 2135, 2143], "ζ = 1/8*": [10, 15, 23, 96, 120, 152, 153, 164, 164, 171, 192, 230, 315, 459, 465, 466, 468, 834, 836, 2134, 2143], "ζ = 1/4*": [18, 27, 43, 97, 119, 151, 153, 163, 163, 172, 192, 226, 316, 459, 465, 467, 469, 834, 836, 2134, 2144], "ζ = 3/8*": [22, 36, 58, 100, 116, 148, 153, 162, 164, 173, 192, 222, 317, 458, 464, 467, 469, 834, 836, 2133, 2144], "ζ = 1/2": [23, 39, 63, 101, 114, 146, 153, 162, 165, 172, 192, 221, 318, 458, 464, 467, 469, 834, 836, 2132, 2144]}}, "density_of_states": {"bin_width_cm-1": 200, "percent_of_modes": [52, 10, 19, 0, 10, 0, 0, 0, 0, 0, 10]}, "mean_frequency_cm-1": 469, "mean_frequency_by_element_cm-1": {"Mn": 150, "C": 752, "N": 562, "S": 251}, "debye_temperature_of_the_mean_frequency_K": 899, "widest_gap_cm-1": 1291, "branch_groups": [{"branches": 11, "range_cm-1": [0, 201], "kinetic_energy_percent": {"S": 39, "N": 28, "Mn": 22, "C": 11}}, {"branches": 1, "range_cm-1": [220, 236], "kinetic_energy_percent": {"S": 45, "N": 37, "C": 18}}, {"branches": 1, "range_cm-1": [309, 337], "kinetic_energy_percent": {"Mn": 57, "S": 26}}, {"branches": 4, "range_cm-1": [450, 477], "kinetic_energy_percent": {"C": 72, "N": 22}}, {"branches": 2, "range_cm-1": [817, 841], "kinetic_energy_percent": {"N": 41, "S": 36, "C": 23}}, {"branches": 2, "range_cm-1": [2132, 2192], "kinetic_energy_percent": {"C": 60, "N": 40}}], "zero_point_energy_meV_per_atom": 87.2, "vibrational_free_energy_meV_per_atom": {"50 K": 87, "100 K": 84, "200 K": 71, "298 K": 50, "600 K": -49, "1000 K": -232}, "vibrational_entropy_J_per_K_mol_atoms": {"50 K": 2.5, "100 K": 7.8, "200 K": 17.0, "298 K": 23.9, "600 K": 38.0, "1000 K": 49.5}, "isochoric_heat_capacity_J_per_K_mol_atoms": {"50 K": 4.8, "100 K": 10.5, "200 K": 16.0, "298 K": 18.5, "600 K": 21.6, "1000 K": 23.2}, "isochoric_specific_heat_at_298_K_J_per_g_K": 0.758, "mean_on_site_force_constant_N_per_m": {"Mn": 112, "C": 765, "N": 622, "S": 226}, "rms_displacement_along_one_axis_at_298_K_Å": {"Mn": 0.146, "C": 0.129, "N": 0.147, "S": 0.134}, "rms_displacement_along_one_axis_at_0_K_Å": {"Mn": 0.057, "C": 0.067, "N": 0.075, "S": 0.06}, "rms_displacement_by_axis_at_298_K_Å": {"Mn": {"a": 0.114, "b": 0.151, "c": 0.16}, "C": {"a": 0.11, "b": 0.138, "c": 0.135}, "N": {"a": 0.111, "b": 0.165, "c": 0.153}, "S": {"a": 0.113, "b": 0.145, "c": 0.138}}}, "structure": {"cell": {"a": 10.653, "b": 3.846, "c": 6.11, "beta": 103.22}, "sites": [["Mn", "2a", 0, 0, 0], ["C", "4i", 0.2424, 0, 0.7802], ["N", "4i", 0.1419, 0, 0.8273], ["S", "4i", 0.3829, 0, 0.7162]], "relaxed_in": "r²SCAN+rVV10", "starting_structure": "a calculated one from the Open Quantum Materials Database"}, "ground_state": {"method": "r²SCAN+rVV10", "program": "dft", "energy_above_hull_meV_per_atom": 268, "magnetic_order": "antiferromagnetic"}, "notes_on_the_results": {"notes": ["For the interpolation, each force constant, apart from the dipoles' part, which is summed by Ewald's method, is shared among its pair's periodic images, with weights that fall as the seventh power of their distance, and the shares are then adjusted to meet Born and Huang's conditions of rotational invariance and zero stress. That leaves the modes at the superlattice's own wavevectors as they were calculated.", "The zone's boundary is listed only where a wave doubles the cell. The softest mode there has 37% of its kinetic energy on S, 32% on Mn, 17% on N and 14% on C, and moves the atoms mostly along a.", "The displacements are rough, since they rest on long waves that slide layers, chains or molecules past one another.", "The forces are those of its calculated antiferromagnetic order at 0 K.", "The dispersion's lines are in the reciprocal axes of the conventional cell, and run from Γ up to the wave that doubles the primitive cell. A point with * is interpolated, which is least sure for the lowest branches, and can make a real mode imaginary, or an imaginary one real. At ζ = 0 the longitudinal modes have their shift for that direction. On a superlattice under 10 Å across, a low mode with * can be off by half or more, as one was in our test of HfVGe."]}, "run_times": {"this_property": ["r²SCAN+rVV10 single point, 65 runs (spin-polarised): from 8 s (14 atoms, 96 k-points) to 24 s (28 atoms, 48 k-points) on 16 vCPUs (AMD EPYC), summing to 18 min.", "PBEsol+U single point (14 atoms, 36 k-points, spin-polarised): 9 s on 4 vCPUs (AMD EPYC).", "PBEsol+U relaxation, 3 runs (14 atoms, spin-polarised): from 6 s (36 k-points, 2 steps) to 11 s (36 k-points, 10 steps) on 16 vCPUs (AMD EPYC), summing to 27 s.", "PBEsol+U single point with band energies, 3 runs (14 atoms, 150 k-points, spin-polarised): from 9 s (bands at 46 k-points) to 15 s (bands at 102 k-points) on 16 vCPUs (AMD EPYC), summing to 33 s.", "PBEsol+U DFPT permittivity and Born charges with their ground state (14 atoms, 36 k-points, further k-points of its own for the field's response, spin-polarised): 17 s on 16 vCPUs (AMD EPYC).", "phonopy, phonon spectrum and thermal properties from given force constants (7 atoms): 2 s on 4 vCPUs (AMD EPYC).", "phonopy, phonon spectrum and thermal properties from given force constants (7 atoms): 16 s on 1 vCPU (Intel Xeon).", "phonopy, phonon density of states from given force constants (7 atoms): 7 s on 1 vCPU (Intel Xeon).", "phonopy, phonon dispersion from given force constants (7 atoms): 1 s on 1 vCPU (Intel Xeon).", "Together these used 5.1 vCPU-hours."]}}